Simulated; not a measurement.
{"formula": "La2GaAl7", "space_group": "P-4m2", "property": "orbital make-up of the electronic states", "method": {"name": "r²SCAN, with Löwdin's projections of the states", "program": "our DFT code", "known_error": "In our tests on 61 crystals, our DFT code and VASP agreed within 0.05 eV on a centre and 1 point on a share nine times in ten, but another choice of orbitals often changes a share by 10 to 60% of itself, and typically moves a centre by 0.1 eV, or by 0.3 for an early metal's d and 0.7 for a metal's p."}, "notes": ["Our DFT code projects the states on free atoms' orbitals, made orthogonal by Löwdin's method, and our own script averages over energy, so counts and shares are approximate.", "A shell's centre is the mean energy of the middle 80% of its filled states, over all its element's atoms, and its marks are the means around their 10% and 90% points. Its count includes its share of the bonds, so a formally empty shell has one too.", "Energies are from the Fermi level, and states are counted down to −12 eV, or −17 for La 5d, Ga 4s, Ga 4p and Al 3p. A shell may have gaps between its marks, so its centre is a mean and needn't be a level. Weight in a distant band can pull a mark far out, and the centre too.", "Densities of states are of both spins, and are converged to about 5%, except beside narrow peaks and in dips. Those at the Fermi level are averaged over about 0.1 eV, so beside a steep edge they take in its tail.", "The rest of the states lies in shells that aren't named, such as most elements' outer s, or in no orbital, as between the atoms. Most metals' empty p shells aren't projected on, so their neighbours' counts and shares take in part of that weight.", "The d shell of La is wide enough to take in part of the neighbours' states, so its weight in the filled states and at the Fermi level can be too high.", "The f shell of La is empty in the free atom, so its count is mixed in from other states, and its weight in the filled states and at the Fermi level depends much on the projection."], "structure": {"cell": {"a": 4.404, "c": 10.918}, "sites": [["La", "2g", 0, 0.5, 0.2486], ["Ga", "1a", 0, 0, 0], ["Al", "1b", 0.5, 0.5, 0], ["Al", "1c", 0.5, 0.5, 0.5], ["Al", "1d", 0, 0, 0.5], ["Al", "2g", 0, 0.5, 0.6346], ["Al", "2g", 0, 0.5, 0.8694]], "relaxed_in": "r²SCAN", "starting_structure": "a calculated one from the Alexandria database"}, "values": {"filled_shells": {"La 5d": {"electrons_per_atom": 2.2, "centre_eV": -2.57, "lower_mark_eV": -6.6, "upper_mark_eV": -0.4}, "La 4f": {"electrons_per_atom": 0.2, "centre_eV": -1.39, "lower_mark_eV": -4.4, "upper_mark_eV": -0.1}, "Ga 4s": {"electrons_per_atom": 1.1, "centre_eV": -6.88, "lower_mark_eV": -9.7, "upper_mark_eV": -1.9}, "Ga 4p": {"electrons_per_atom": 2.1, "centre_eV": -3.72, "lower_mark_eV": -7.6, "upper_mark_eV": -1.2}, "Al 3p": {"electrons_per_atom": 2.1, "centre_eV": -3.52, "lower_mark_eV": -7.5, "upper_mark_eV": -1.1}}, "states_at_the_fermi_level_per_eV_per_atom": 0.46, "mean_states_per_eV_per_atom_in_ranges_from_the_fermi_level": {"−1.5 to 0 eV": 0.29, "−0.3 to 0 eV": 0.39, "0 to 0.3 eV": 0.51, "0 to 1.5 eV": 0.71}, "shares_at_the_fermi_level_percent": {"La 5d": 35, "Al 3p": 31, "La 4f": 8, "Ga 4p": 3, "Ga 4s": 2, "the rest": 21}, "states_at_the_fermi_level_per_eV_per_atom_of_its_element": {"La 5d": 0.81, "La 4f": 0.18, "Ga 4s": 0.08, "Ga 4p": 0.14, "Al 3p": 0.21}}, "ground_state": {"method": "r²SCAN", "program": "our DFT code", "energy_above_hull_meV_per_atom": 33, "magnetic_order": "none"}, "notes_on_the_results": {"notes": ["Within 1.5 eV of the Fermi level the density of states, per eV and atom and averaged over about 0.1 eV, is highest (1.12) at the upper end of that range. Within 1.5 eV of the Fermi level it is lowest (0.19) at −0.65 eV.", "The remaining notes are on the crystal's structure and ground state.", "Another structure of this formula, one built by analogy with a form of La₂CuAl₇, in space group P4mm, lies 30 meV per atom below the crystal."]}, "run_times": {"this_property": ["Our DFT code, r²SCAN single point with density of states (10 atoms, 256 k-points, 1,350-point k-mesh for the density of states): 13 s on 16 vCPUs (AMD EPYC)."]}}